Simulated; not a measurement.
{"formula": "ErBO3", "space_group": "C2/c", "property": "lattice thermal conductivity", "of": {"temperature_K": 600}, "method": {"name": "the phonons' Boltzmann equation with three-phonon, four-phonon and isotope scattering, and wave-like tunnelling between branches, on forces from r²SCAN", "program": "Our DFT code, phono3py 4.13 and FourPhonon 1.3, with our own scripts for the force constants", "known_error": "In our test of r²SCAN near 300 K on 7 crystals with such strongly damped phonons, it was typically a factor of 1.4 from the measured value, and mostly too low."}, "notes": ["The conductivity is a mean over directions, for the perfect lattice as it is at 0 K, whether or not that survives to this temperature.", "The force constants were fitted to the forces in 70 randomly displaced supercells, with Born charges found by perturbation theory in our DFT code with r²SCAN.", "The strongest bonds set the cubic forces' share, which says little of a loosely held atom.", "The carriers' medians are weighted by the heat that each mode carries, and that of the free path needn't be the product of the other two. These medians follow whichever modes still carry the heat, so more scattering can raise them.", "Branches are counted from the lowest at each wavevector.", "The phonons' mesh has 210 wavevectors, and a listed mode's share of the heat is that of all its equivalent wavevectors together. The modes nearest Γ also stand for the longer waves that the mesh misses, so their shares, and those of the lowest frequencies, depend on the mesh.", "Tunnelling between branches is in the conductivity, and is left out of the shares of the heat and of the medians.", "The 4f levels of Er, which scatter phonons and hold heat in a real crystal, are left out.", "An element's sites are numbered in the order in which the structure lists them.", "Wavevectors q are in the reciprocal axes of the conventional cell.", "Our tests of these vibrations against measurement had no crystal with a partly filled 4f shell in the core.", "The remaining notes are on the crystal's structure and ground state.", "Er is calculated as trivalent, with its 4f electrons held in the core, so their moment and levels are left out. Its PAW file is pslibrary's, regenerated with an added f projector that was set by agreement with VASP.", "The gap in r²SCAN is usually too narrow, but the 4f levels that are left out, above all Pr's and Tb's, can really lie inside a wide gap, and make the real one narrower still."], "caution": "Some of these results are doubtful; see the notes after them.", "values": {"conductivity_W_per_m_K": 3.1, "conductivity_by_axis_W_per_m_K": {"a": 2.8, "b": 2.8, "c": 3.5}, "principal_conductivities_W_per_m_K": [2.8, 2.8, 3.8], "isotopically_pure_conductivity_W_per_m_K": 3.1, "conductivity_in_100_nm_grains_W_per_m_K": 2.3, "conductivity_by_axis_within_one_100_nm_grain_W_per_m_K": {"a": 2.1, "b": 2.0, "c": 2.7}, "frequency_below_which_heat_is_carried_in_100_nm_grains_cm-1": {"50%": 68, "90%": 394}, "percent_of_heat_by_the_lowest_three_branches_in_100_nm_grains": 71, "lattice_thermal_diffusivity_mm2_per_s": 0.92, "isochoric_heat_capacity_MJ_per_m3_K": 3.36, "heat_carriers": {"median_free_path_nm": 39, "median_speed_km_per_s": 3.6, "median_lifetime_ps": 9.2, "percent_of_heat_capacity_that_carries_half_the_heat": 0.26}, "frequency_below_which_heat_is_carried_cm-1": {"50%": 58, "90%": 263}, "percent_of_heat_by_frequency_cm-1": {"0 to 100": 82, "100 to 200": 7, "200 to 300": 2, "300 to 400": 2, "400 to 500": 1, "500 to 600": 1, "over 600": 5}, "percent_of_heat_by_branch": {"1": 26, "2": 27, "3": 27, "4": 1, "5": 2, "6": 1, "7 to 90": 16}, "modes_that_carry_the_most_heat": [{"branch": 3, "at": "q = (0, 0, 1/5)", "equivalent_wavevectors": 2, "frequency_cm-1": 54, "speed_km_per_s": 7.0, "lifetime_ps": 17, "percent_of_heat": 6.9}, {"branch": 3, "at": "q = (0, 1/7, 0)", "equivalent_wavevectors": 2, "frequency_cm-1": 46, "speed_km_per_s": 6.1, "lifetime_ps": 17, "percent_of_heat": 4.9}, {"branch": 3, "at": "q = (0, 1/7, 1/5)", "equivalent_wavevectors": 4, "frequency_cm-1": 73, "speed_km_per_s": 6.2, "lifetime_ps": 7.4, "percent_of_heat": 4.1}, {"branch": 3, "at": "q = (1/3, 0, −1/5)", "equivalent_wavevectors": 2, "frequency_cm-1": 67, "speed_km_per_s": 5.9, "lifetime_ps": 9.5, "percent_of_heat": 3.7}, {"branch": 2, "at": "q = (0, 1/7, 0)", "equivalent_wavevectors": 2, "frequency_cm-1": 32, "speed_km_per_s": 4.1, "lifetime_ps": 26, "percent_of_heat": 3.5}, {"branch": 1, "at": "q = (0, 1/7, 0)", "equivalent_wavevectors": 2, "frequency_cm-1": 28, "speed_km_per_s": 3.6, "lifetime_ps": 33, "percent_of_heat": 3.4}, {"branch": 1, "at": "q = (0, 1/7, 1/5)", "equivalent_wavevectors": 4, "frequency_cm-1": 37, "speed_km_per_s": 3.4, "lifetime_ps": 19, "percent_of_heat": 3.2}, {"branch": 3, "at": "q = (1/3, 0, 0)", "equivalent_wavevectors": 2, "frequency_cm-1": 71, "speed_km_per_s": 6.2, "lifetime_ps": 7.3, "percent_of_heat": 3.0}], "heat_capacity_weighted_anharmonic_linewidth_percent_of_frequency": 4.4, "cubic_forces_at_classical_thermal_displacements_percent_of_harmonic": 16, "four_phonon_percent_of_heat_carrying_phonons_scattering": 11, "tunnelling_percent_of_conductivity": 21}, "structure": {"cell": {"a": 11.207, "b": 6.481, "c": 9.479, "beta": 112.79}, "sites": [["Er", "4c", 0.25, 0.25, 0], ["Er", "8f", 0.0855, 0.2442, 0.4994], ["B", "4e", 0, 0.8254, 0.25], ["B", "8f", 0.1205, 0.4617, 0.2467], ["O", "4e", 0, 0.3638, 0.25], ["O", "8f", 0.0487, 0.0651, 0.8929], ["O", "8f", 0.1091, 0.3078, 0.7481], ["O", "8f", 0.1256, 0.4078, 0.1011], ["O", "8f", 0.2235, 0.4066, 0.3892]], "relaxed_in": "r²SCAN", "starting_structure": "a measured one from the Crystallography Open Database"}, "ground_state": {"method": "r²SCAN", "program": "our DFT code", "energy_above_hull_meV_per_atom": 0, "magnetic_order_without_4f_moments": "none"}, "notes_on_the_results": {"notes": ["The direction of the lowest principal value lies along b.", "The conductivity would be 10% higher without four-phonon scattering, and unchanged in the relaxation-time approximation.", "Our own correction for the longest sound waves, which phono3py's mesh samples poorly, gives 18% of the conductivity.", "The grains' walls are taken to scatter every phonon. The conductivity in grains includes 0.65 W/(m K) of tunnelling, which was calculated again with the walls' scattering added to the modes' widths. The values by axis within one grain include tunnelling.", "Tunnelling isn't calculated again for the mean values without four-phonon scattering and with one isotope of each element, but is held at 0.65 W/(m K).", "By the fitted force constants, the lowest optical mode at Γ is 85 cm⁻¹, moving the atoms mostly along b, with 97% of its kinetic energy on Er (60% on Er1 and 37% on Er2); and the lowest mode of the waves that double the cell, at q = (0, 0, 1/2), is 68 cm⁻¹, moving the atoms mostly along b, with 90% of its kinetic energy on Er (45% on Er1 and 44% on Er2). A mode can be low because its atoms are heavy, so these shares needn't show which atom is held most loosely.", "At 600 K its phonons are strongly damped. Heat then also shifts their frequencies, which is left out, and can change the value by a third or more.", "A separate calculation of its harmonic spectrum, by frozen waves, found no imaginary mode at its own wavevectors."]}, "run_times": {"this_property": ["Drawing of randomly displaced supercells: 4 s on 4 vCPUs (Intel Xeon).", "Our DFT code, r²SCAN single point, 74 runs: from 8 s (90 atoms, 4 k-points) to 34 s (150 atoms, 6 k-points) on 16 vCPUs (AMD EPYC), summing to 23 min.", "Our DFT code, r²SCAN DFPT permittivity and Born charges with their ground state (30 atoms, 30 k-points): 2.1 min on 16 vCPUs (AMD EPYC).", "phono3py and FourPhonon, phonon Boltzmann transport with three-phonon scattering and randomly sampled four-phonon processes, after a fit of force constants to given forces (30 atoms, 210 three-phonon q-points): 20 min on 16 vCPUs (AMD EPYC).", "Together these used 12 vCPU-hours."]}}